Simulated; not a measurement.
{"formula": "BaCaCd2F8", "space_group": "Pmmm", "property": "electric field gradients and quadrupole couplings", "method": {"name": "r²SCAN", "program": "dft", "known_error": "In our tests on 74 crystals, 83 quadrupole couplings of various elements lay typically 10% from the measured ones, and within 25% four times in five, though small ones can be far off."}, "notes": ["The gradients are for atoms at rest. Vzz is the tensor's principal value of largest size. A coupling is the size of eQVzz/h, for the isotope's tabulated quadrupole moment Q (Stone, IAEA, INDC(NDS)-0833, 2021). A site's number counts its element's sites in the structure's order.", "The remaining notes are on the crystal's structure and ground state.", "The gap of a halide in r²SCAN is typically 25 to 35% too narrow, by our tests."], "structure": {"cell": {"a": 3.979, "b": 5.652, "c": 7.846}, "sites": [["Ba", "1a", 0, 0, 0], ["Ca", "1c", 0, 0, 0.5], ["Cd", "2t", 0.5, 0.5, 0.2629], ["F", "2o", 0.5, 0.283, 0], ["F", "2p", 0.5, 0.2455, 0.5], ["F", "4u", 0, 0.2658, 0.2716]], "relaxed_in": "r²SCAN", "starting_structure": "a calculated one from the Alexandria database"}, "values": {"sites": {"Ba": {"Vzz_1e21_V_per_m2": -7.26, "asymmetry": 0.12, "Vzz_axis": "along b", "isotope": "137Ba", "quadrupole_coupling_size_MHz": 41.4, "highest_NQR_line_MHz": 20.8}, "Ca": {"Vzz_1e21_V_per_m2": -1.55, "asymmetry": 0.78, "isotope": "43Ca", "quadrupole_coupling_size_MHz": 1.52, "highest_NQR_line_MHz": 0.305}, "Cd": {"Vzz_1e21_V_per_m2": 1.39, "asymmetry": 0.39}, "F1": {"Vzz_1e21_V_per_m2": 5.15, "asymmetry": 0.33}, "F2": {"Vzz_1e21_V_per_m2": -3.42, "asymmetry": 0.2}, "F3": {"Vzz_1e21_V_per_m2": -3.61, "asymmetry": 0.79}}}, "ground_state": {"method": "r²SCAN", "program": "dft", "energy_above_hull_meV_per_atom": 59, "magnetic_order": "none"}, "run_times": {"this_property": ["r²SCAN single point with electric field gradients (12 atoms, 210 k-points): 20 s on 4 vCPUs (Intel Xeon)."]}}